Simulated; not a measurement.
{"formula": "PdHfF6", "space_group": "R-3", "property": "electric field gradients and quadrupole couplings", "method": {"name": "r²SCAN", "program": "dft", "known_error": "In our tests on 74 crystals, none a known magnet or with a U, 83 quadrupole couplings lay typically 10% from the measured ones, but small ones can be far off, and in four salts with nearly degenerate d orbitals Fe's Mössbauer splittings were mostly 1.6 to 3 times too large."}, "notes": ["The gradients are for atoms at rest. Vzz is the tensor's principal value of largest size. A coupling is the size of eQVzz/h, for the isotope's tabulated quadrupole moment Q (Stone, IAEA, INDC(NDS)-0833, 2021).", "Spin–orbit coupling is left out, which can move the gradients at and beside Hf. In our tests it moved some heavy elements' by next to nothing, and Bi's in Bi₂Se₃ by over half.", "The gradients are those of the magnetic state, whose order, uneven filling of the orbitals or slight distortion can give a site a gradient or an asymmetry that the structure's symmetry forbids. Where it makes a site's atoms differ, the largest is given. An NQR line leaves out the hyperfine field of that order, which would split it.", "The remaining notes are on the crystal's structure and ground state.", "r²SCAN can choose the wrong magnetic order, or give one to a crystal that really has none."], "caution": "The crystal's structure or ground state is in some doubt; see the notes after the results.", "values": {"sites": {"Pd": {"Vzz_1e21_V_per_m2": null}, "Hf": {"Vzz_1e21_V_per_m2": -2.82, "asymmetry": 0.03, "Vzz_axis": "along c", "isotope": "177Hf", "quadrupole_coupling_size_MHz": 230, "highest_NQR_line_MHz": 49.3}, "F": {"Vzz_1e21_V_per_m2": 8.42, "asymmetry": 0.19}}}, "structure": {"cell": {"a": 5.351, "c": 14.697}, "sites": [["Pd", "3a", 0, 0, 0], ["Hf", "3b", 0, 0, 0.5], ["F", "18f", 0.0135, 0.3792, 0.2458]], "relaxed_in": "r²SCAN", "starting_structure": "a calculated one, made by putting other elements into a structure from the Materials Project or the Crystallography Open Database and relaxing it with the learned potential PET-OMat"}, "ground_state": {"method": "r²SCAN", "program": "dft", "energy_above_hull_meV_per_atom": 36, "magnetic_order": "antiferromagnetic"}, "notes_on_the_results": {"notes": ["In 10²¹ V/m², Vzz comes out as +0.03 (asymmetry 0.12) at Pd. That isn't given as a value, since it's what is left of large parts that cancel, on which our codes have disagreed.", "The remaining notes are on the crystal's structure and ground state.", "Without a U, the gap in r²SCAN of a compound with moments on an open d shell can be several times too narrow."]}, "run_times": {"this_property": ["r²SCAN single point with electric field gradients (16 atoms, 200 k-points, spin-polarised): 33 s on 16 vCPUs (AMD EPYC)."]}}